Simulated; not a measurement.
{"formula": "Ga2Se3", "space_group": "Cc", "property": "Seebeck coefficient against doping and temperature", "of": {"carriers": "holes"}, "method": {"name": "Boltzmann equation at a constant relaxation time, on r²SCAN's bands with spin–orbit coupling", "program": "Our DFT code and BoltzTraP2 26.3.1", "known_error": "In our only tests with gaps over 1 eV in r²SCAN, on three oxides and TiCoSb, whose gaps reach 2.2 eV, it fell short of all 14 measured coefficients, typically by a third."}, "notes": ["BoltzTraP2 interpolated the bands from 275 k-points that symmetry leaves distinct, and misses further points near the edges by about 1 meV.", "Each mass is that of one parabolic band with as many holes and the same conductivity or Seebeck coefficient.", "The values without an axis are for grains of all orientations side by side. In so low a symmetry the axes are the conductivity's principal ones, which are found anew at each doping and temperature.", "While one sign of carrier conducts, the coefficient depends on how the relaxation time changes with energy, and not on its length. The second set of values has scattering in proportion to the density of states, which in doped crystals missed measurements by more, nearly always falling short, and sometimes had the wrong sign.", "The highest power factor is sought among the dopings of 10¹⁷ to 10²¹ per cm³ that give the coefficient the carriers' own sign, and leave the Fermi level within 0.5 eV of the gap.", "Doping only moves the Fermi level in the static crystal's bands, which is crude at 10²¹ per cm³. Phonon drag and polarons are left out, and whether the crystal can be so doped or so heated isn't calculated.", "The remaining notes are on the crystal's structure and ground state.", "The gap in r²SCAN is typically 20 to 30% too narrow, by our tests."], "caution": "Some of these results are doubtful; see the notes after them.", "structure": {"cell": {"a": 6.727, "b": 11.827, "c": 6.695, "beta": 108.64}, "sites": [["Ga", "4a", 0, 0.0852, 0], ["Ga", "4a", 0.0321, 0.2512, 0.5035], ["Se", "4a", 0.1341, 0.4146, 0.3634], ["Se", "4a", 0.145, 0.2566, 0.8899], ["Se", "4a", 0.1619, 0.0781, 0.3851]], "relaxed_in": "r²SCAN", "starting_structure": "a measured one from the Crystallography Open Database"}, "values": {"net_doping_per_cm3": [1e+18, 1e+19, 1e+20, 1e+21], "seebeck_coefficient_microvolt_per_K": {"300 K": [504, 311, 149, 53], "600 K": [630, 433, 246, 96], "900 K": [696, 498, 304, 130]}, "seebeck_coefficient_with_scattering_by_density_of_states_microvolt_per_K": {"300 K": [408, 217, 65, 1], "600 K": [530, 333, 149, 26], "900 K": [602, 405, 213, 58]}, "seebeck_coefficient_by_axis_microvolt_per_K": {"best conducting": {"300 K": [503, 310, 148, 53], "600 K": [628, 431, 243, 92], "900 K": [690, 492, 298, 121]}, "second": {"300 K": [504, 311, 149, 41], "600 K": [628, 431, 243, 102], "900 K": [709, 512, 319, 162]}, "third": {"300 K": [513, 322, 166, 70], "600 K": [658, 461, 274, 113], "900 K": [724, 526, 331, 151]}}, "conductivity_over_relaxation_time_1e18_per_ohm_m_s": {"300 K": [0.042, 0.41, 3.5, 19], "600 K": [0.027, 0.27, 2.5, 17], "900 K": [0.02, 0.2, 1.9, 14]}, "conductivity_over_relaxation_time_by_axis_1e18_per_ohm_m_s": {"best conducting": {"300 K": [0.099, 0.97, 8.1, 45], "600 K": [0.064, 0.64, 5.9, 39], "900 K": [0.046, 0.46, 4.4, 32]}, "second": {"300 K": [0.019, 0.18, 1.5, 7.8], "600 K": [0.012, 0.12, 1.1, 7.0], "900 K": [0.0088, 0.088, 0.84, 6.6]}, "third": {"300 K": [0.0078, 0.076, 0.67, 5.4], "600 K": [0.006, 0.06, 0.57, 4.7], "900 K": [0.005, 0.049, 0.48, 4.1]}}, "undoped_seebeck_coefficient_microvolt_per_K": {"900 K": -645}, "undoped_seebeck_coefficient_with_scattering_by_density_of_states_microvolt_per_K": {"900 K": -864}, "undoped_seebeck_coefficient_by_axis_microvolt_per_K": {"best conducting": {"900 K": -462}, "second": {"900 K": -832}, "third": {"900 K": -763}}, "undoped_conductivity_over_relaxation_time_1e18_per_ohm_m_s": {"900 K": 0.00032}, "undoped_conductivity_over_relaxation_time_by_axis_1e18_per_ohm_m_s": {"best conducting": {"900 K": 0.00044}, "second": {"900 K": 0.00029}, "third": {"900 K": 0.00023}}, "undoped_carriers_of_each_sign_per_cm3": {"900 K": 2600000000000000.0}, "fermi_level_below_the_valence_band_top_eV": {"300 K": [-0.08, -0.02, 0.06, 0.19], "600 K": [-0.25, -0.13, 0.0, 0.17], "900 K": [-0.44, -0.26, -0.08, 0.14]}, "conductivity_mass_in_electron_masses": {"300 K": [0.67, 0.69, 0.82, 1.5], "600 K": [1.0, 1.0, 1.1, 1.7], "900 K": [1.4, 1.4, 1.5, 2.0]}, "seebeck_mass_in_electron_masses": {"300 K": [1.1, 1.1, 1.3, 1.8], "600 K": [1.4, 1.5, 1.5, 1.7], "900 K": [1.6, 1.6, 1.6, 1.7]}, "highest_power_factor_over_relaxation_time_1e10_W_per_m_K2_s": {"300 K": 7.9, "600 K": 19, "900 K": 26}, "doping_at_that_power_factor_per_cm3": {"300 K": 2e+20, "600 K": 4e+20, "900 K": 5e+20}, "seebeck_coefficient_at_that_power_factor_microvolt_per_K": {"300 K": 117, "600 K": 155, "900 K": 173}, "gap_of_these_bands_eV": 1.58}, "ground_state": {"method": "r²SCAN", "program": "our DFT code", "energy_above_hull_meV_per_atom": 0, "magnetic_order": "none"}, "notes_on_the_results": {"notes": ["The bands have a gap of 1.58 eV, against a gap of 1.62 eV without spin–orbit coupling.", "Within 0.3 eV of their top, the valence bands have maxima at Γ (one valley) and at Γ (one valley, 0.25 eV lower).", "The undoped values hang on the gap, and the coefficient above all on the assumption that electrons and holes have the same relaxation time. At 900 K they hold only for a perfect crystal, since a real one's defects can outnumber so few carriers. At 900 K the coefficient can be tens of μV/K off, since the sums count no state over 18 kT from the Fermi level. At 300 and 600 K the gap is too wide for the sums to give them.", "The remaining notes are on the crystal's structure and ground state.", "Only estimates put some other structures of this formula higher, so one may still be lower. They rest partly on a stored DFT result in VASP's r²SCAN, shifted by a fit to the scale of our DFT code's r²SCAN, and partly on a structure that a learned potential relaxed, and DFT didn't."]}, "run_times": {"this_property": ["Our DFT code, r²SCAN+SOC single point with band energies, 3 runs (10 atoms, 36 k-points): from 46 s (bands at 55 k-points) to 97 s (bands at 157 k-points) on 16 vCPUs (AMD EPYC), summing to 3.5 min.", "BoltzTraP2, band interpolation and Boltzmann transport (10 atoms, 18 bands, 275 irreducible k-points): 7 s on 4 vCPUs (Intel Xeon).", "BoltzTraP2, band interpolation and search for valleys (10 atoms, 18 bands, 275 irreducible k-points): 3 s on 4 vCPUs (Intel Xeon).", "Together these used 57 vCPU-minutes."]}}